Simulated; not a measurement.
{"formula": "Na2Ti2As2O", "space_group": "I4/mmm", "property": "relaxed structure and ground state", "method": {"name": "BEEF-vdW", "program": "VASP 6.6.1", "in_general": "The crystal is relaxed with density functional theory in VASP, a plane-wave PAW code, using BEEF-vdW, a nonlocal van der Waals functional that was trained on molecules, solids and surfaces, with spin. DFT starts from a learned potential's guess (PET-MAD or PET-OMat) where that lies near the starting structure, and from the starting structure too where the guess goes far. A few collinear magnetic orders are tried wherever a moment survives, and the relaxation keeps the starting symmetry unless such an order lowers it. All this is at 0 K, for perfectly ordered crystals, without zero-point energy, spin–orbit coupling or a Hubbard U. VASP gives the energies, forces and stresses, and our own optimiser moves the atoms and the cell, with the stress corrected for the finite cutoff."}, "caution": "Some of these results are doubtful; see the notes after them.", "structure": {"cell": {"a": 4.094, "c": 15.35}, "sites": [["Na", "4e", 0, 0, 0.1809], ["Ti", "4c", 0, 0.5, 0], ["As", "4e", 0, 0, 0.3817], ["O", "2a", 0, 0, 0]], "relaxed_in": "BEEF-vdW", "starting_structure": "a calculated one from the Materials Project", "before_relaxation": {"space_group": "I4/mmm", "cell": {"a": 4.07, "c": 15.477}, "sites": [["Na", "4e", 0, 0, 0.182], ["Ti", "4c", 0, 0.5, 0], ["As", "4e", 0, 0, 0.3825], ["O", "2a", 0, 0, 0]]}}, "values": {"volume_Å3_per_atom": 18.38, "density_g_per_cm3": 3.97, "formation_energy_eV_per_atom": -1.239, "band_gap_eV": 0.11, "least_direct_gap_eV": 0.18, "magnetic_order": "antiferromagnetic", "net_spin_moment_μB_per_formula_unit": 0.0, "largest_atomic_spin_moment_μB": 0.38}, "notes_on_the_results": {"notes": ["Relaxed Na₂Ti₂As₂O: space group I4/mmm, 7 atoms in the primitive cell, 18.38 Å³ per atom, 3.97 g/cm³", "Neighbours: Na has 1 O at 2.78 Å and 5 As (4 at 3.05 and 1 at 3.08 Å) [NaOAs₅ octahedron, angles 72 to 108°]. Ti has 2 O at 2.05 Å (180° apart), 4 As at 2.74 Å and 4 Ti at 2.89 Å [TiO₂As₄ octahedron, angles 83 to 97°]. As has 4 Ti at 2.74 Å and 5 Na (4 at 3.05 and 1 at 3.08 Å). O has 4 Ti at 2.05 Å and 2 Na at 2.78 Å. The shortest Na–Ti distance is 3.45 Å and Na–Na 3.59 Å.", "Formation energy: −1.239 eV per atom, from bcc Na (space group Im-3m), hcp Ti (space group P6_3/mmc), grey As (space group R-3m) and O₂ molecules.", "Magnetism: antiferromagnetic, with no net moment. Spins are opposed in half of the Ti–Ti pairs at 2.89 Å and in half at 4.09 Å. The pairs that O bridges at over 140° are Ti–O–Ti at 4.09 Å (180°), all opposed. The moments within atomic spheres, whose radii are about 0.4 of each atom's shortest bond and so grow with it, are Ti ±0.38; As ±0.04 and 0.00 μB.", "This is the lowest state found from nine collinear starts. On the structure relaxed from parallel spins, rougher runs with fewer k-points give the states these energies in meV per Ti, by the share of Ti–Ti pairs that are opposed: this order (half at 2.89 Å, half at 4.09 Å and half at 7.68 Å), −13.2; parallel, 0; none at 2.89 Å, none at 4.09 Å and all at 7.68 Å, +1.1; no moments, +7.2. With each relaxed and with the full k-points, this state lies 13.5 meV per Ti below parallel spins.", "This order shifts atoms by up to 0.01 Å, which is averaged out in the structure above.", "Band gap (BEEF-vdW): 0.11 eV, indirect. The least direct gap is 0.18 eV. That is in the zone of the magnetic cell, which is 4 times as large as the crystal's primitive cell and folds its bands."]}, "run_times": {"this_calculation": ["The learned potential PET-MAD, first guess at the structure, which DFT may not use (7 atoms): 23 s on 4 vCPUs (AMD EPYC).", "VASP, BEEF-vdW single point, 13 runs: from 58 s (7 atoms, 243 k-points, light settings) to 5.5 min (14 atoms, 288 k-points, spin-polarised) on 16 vCPUs, summing to 39 min.", "VASP, BEEF-vdW single point, 3 runs (28 atoms, spin-polarised): from 5.3 min (50 k-points, light settings) to 17 min (144 k-points) on 32 vCPUs (Intel Xeon), summing to 30 min.", "The learned potential PET-OMat, finite-difference Hessian to precondition DFT's relaxation, 3 runs: from 11 s (7 atoms) to 12 s (28 atoms) on 4 vCPUs (AMD EPYC), summing to 35 s.", "VASP, BEEF-vdW relaxation, 2 runs (7 atoms, spin-polarised): 5.5 min (400 k-points, 3 steps) and 6.1 min (144 k-points, 4 steps) on 16 vCPUs.", "VASP, BEEF-vdW relaxation (28 atoms, 18 k-points, spin-polarised, 4 steps): 17 min on 32 vCPUs (Intel Xeon).", "VASP, BEEF-vdW single point with band energies (28 atoms, 144 k-points, bands at 194 k-points, spin-polarised): 2.0 h on 32 vCPUs (AMD EPYC).", "Together these used 104 vCPU-hours."]}}